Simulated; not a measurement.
{"formula": "Ra2AgScO4", "space_group": "P4/mmm", "property": "relaxed structure and formation energy", "method": {"name": "r²SCAN", "program": "dft", "known_error": "On oxides and halides in our tests, it missed measured formation enthalpies by 0.07 eV per atom and volumes by 1% on average."}, "notes": ["A learned potential took the relaxation's first steps, and DFT finished it. No distortion of lower symmetry was looked for, except any that an order of spins or orbitals brings, so the crystal may be unstable against one.", "The values with spin–orbit coupling rest on a further run, with no atom moved. All the others leave it out.", "The hull is built from a list of measured and predicted phases of these elements, in the same method. Most of those were relaxed by a learned potential and then loosely by DFT, which in a few left the potential's cell as it was.", "In our tests the cohesive energies of 22 transition metals missed by 0.4 eV per atom on average, and a compound carries its elements' errors in proportion.", "A label such as O1 counts that element's sites, in the structure's order.", "Our list of phases has no other structure of this formula, so none was compared.", "Nearly all the compounds of Ra from which the hull is built are copies of like elements' compounds, so a missing competing phase is likelier than usual.", "Radium has no stable isotope, so this crystal is radioactive.", "r²SCAN puts Cu's and Ag's filled d levels too high, so such a compound's gap is typically 0.8 to 1.5 eV too narrow, and can close."], "values": {"formation_energy_eV_per_atom": -2.628, "energy_above_hull_meV_per_atom": 0, "cohesive_energy_eV_per_atom": 5.28, "band_gap_eV": 2.47, "gap_is_direct": false, "least_direct_gap_eV": 2.63, "density_g_per_cm3": 7.51, "volume_Å3_per_atom": 18.49, "magnetic_order": "none", "formation_energy_with_spin_orbit_eV_per_atom": -2.629, "band_gap_with_spin_orbit_eV": 2.38, "least_direct_gap_with_spin_orbit_eV": 2.63, "dimensions_of_bonding": 3, "is_polar": false, "nearest_neighbours_Å": {"Ag–O": 2.02, "Sc–O": 2.1, "Ra–O": 2.84}, "neighbours": {"Ag": "2 O at 2.02 Å (180° apart)", "Ra": "8 O (4 at 2.84 and 4 at 2.98 Å)", "Sc": "6 O (4 at 2.10 and 2 at 2.19 Å) [ScO₆ octahedron]", "O1": "2 Sc at 2.10 Å (180° apart) and 4 Ra at 2.84 Å", "O2": "1 Ag at 2.02 Å, 1 Sc at 2.19 Å (Ag–O–Sc 180°) and 4 Ra at 2.98 Å"}, "shortest_distances_of_other_pairs_Å": {"Ra–Sc": 3.53, "Ag–Ra": 3.75, "Ra–Ra": 3.83}, "lowest_mixture_of_other_formulas": [{"formula": "Ra2AgO3", "space_group": "Immm", "share_of_atoms": 0.375, "formation_energy_eV_per_atom": -1.901, "structure_is_by_analogy": true}, {"formula": "Ra3Sc4O9", "space_group": "R-3m", "share_of_atoms": 0.333, "formation_energy_eV_per_atom": -3.443, "structure_is_by_analogy": true}, {"formula": "Ra3Sc2O6", "space_group": "I4/mmm", "share_of_atoms": 0.229, "formation_energy_eV_per_atom": -3.2, "structure_is_by_analogy": true}, {"formula": "Ag", "share_of_atoms": 0.062}], "energy_above_that_mixture_meV_per_atom": -34}, "structure": {"cell": {"a": 4.19, "c": 8.426}, "sites": [["Ag", "1a", 0, 0, 0], ["Ra", "2h", 0.5, 0.5, 0.2725], ["Sc", "1b", 0, 0, 0.5], ["O", "2e", 0, 0.5, 0.5], ["O", "2g", 0, 0, 0.2397]], "relaxed_in": "r²SCAN", "before_relaxation": {"source": "a guess, made by putting other elements into another crystal's structure, with its cell estimated from like compounds, by learned potentials and a fit to DFT's volumes", "space_group": "P4/mmm", "cell": {"a": 4.198, "c": 8.475}, "sites": [["Ag", "1a", 0, 0, 0], ["Ra", "2h", 0.5, 0.5, 0.2673], ["Sc", "1b", 0, 0, 0.5], ["O", "2e", 0, 0.5, 0.5], ["O", "2g", 0, 0, 0.2385]]}}, "notes_on_the_results": {"notes": ["Through its 8 O, Ra shares faces with 5 Ra and 4 Sc, and corners with 8 Ra. Through its 6 O, Sc shares faces with 8 Ra, and corners with 4 Sc (Sc–O–Sc 180°). That count leaves out Ag.", "The formation energy is relative to fcc Ag, bcc Ra, hcp Sc (ferromagnetic in r²SCAN, unlike the real metal; the moments lower that metal by about 40 meV per Sc atom) and O₂ molecules.", "The relaxed crystal is itself among the listed phases, one built by analogy with a form of Ba₂AgScO₄.", "No moments survive from a start with parallel spins.", "The band gap is indirect, from Z to X. The least direct gap lies at X."]}, "run_times": {"relaxation_and_ground_state": ["The learned potential PET-MAD, first guess at the structure, which DFT may not use (8 atoms): 13 s on 4 vCPUs (Intel Xeon).", "r²SCAN single point, 3 runs (8 atoms): from 8 s (75 k-points) to 26 s (64 k-points, spin-polarised) on 4 vCPUs (Intel Xeon), summing to 54 s.", "r²SCAN relaxation (8 atoms, 64 k-points, 7 steps): 88 s on 4 vCPUs (Intel Xeon).", "r²SCAN single point with band energies, 2 runs (8 atoms, 64 k-points): 14 s (bands at 64 k-points) and 17 s (bands at 17 k-points) on 4 vCPUs (Intel Xeon).", "r²SCAN+SOC single point with band energies (8 atoms, 75 k-points, bands at 11 k-points): 65 s on 4 vCPUs (Intel Xeon).", "Together these used 17 vCPU-minutes."]}}